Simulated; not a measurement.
{"formula": "BaY2Se4", "space_group": "Cmcm", "property": "effective masses", "method": {"name": "r²SCAN+rVV10 without spin–orbit coupling or phonons, as the bare bands' conductivity masses, averaged over each edge's carriers at 300 K", "program": "The DFT code and BoltzTraP2 26.3.1", "known_error": "In our tests against HSE06 with spin–orbit coupling, r²SCAN's mean masses were 8% off for the electrons of 12 semiconductors and 13% off for the holes of nine, which were mostly too light."}, "notes": ["A carrier's mass is the harmonic mean over directions.", "The distance to the next band is the least at one k-point, among the states within 0.1 eV of the edge.", "Spin–orbit coupling splits a degenerate valence top, and can make the holes' density-of-states mass lighter.", "Coordinates of k are in the reciprocal axes of the conventional cell.", "The remaining notes are on the crystal's structure and ground state.", "The gap in r²SCAN+rVV10 is typically 20 to 30% too narrow, by our tests."], "caution": "The crystal's structure or ground state is in some doubt; see the notes after the results.", "values": {"electron_mass_mₑ": 0.48, "electron_masses_by_direction_mₑ": {"along a": 0.27, "along b": 0.61, "along c": 1.1}, "electron_density_of_states_mass_mₑ": 0.55, "effective_density_of_conduction_states_at_300_K_per_cm3": 1e+19, "conduction_bottom_at": "zone-boundary point k = (0, 1, 0)", "distance_to_the_next_conduction_band_eV": 0.18, "hole_mass_mₑ": 1.1, "hole_masses_by_direction_mₑ": {"along c": 0.78, "along a": 1.3, "along b": 1.5}, "hole_density_of_states_mass_mₑ": 1.7, "effective_density_of_valence_states_at_300_K_per_cm3": 5.6e+19, "valence_top_at": "Γ", "distance_to_the_next_valence_band_eV": 0.0}, "structure": {"cell": {"a": 4.185, "b": 13.632, "c": 14.139}, "sites": [["Ba", "4c", 0, 0.1102, 0.25], ["Y", "8f", 0, 0.3651, 0.0666], ["Se", "4a", 0, 0, 0], ["Se", "4c", 0, 0.4352, 0.25], ["Se", "8f", 0, 0.2681, 0.6124]], "relaxed_in": "r²SCAN+rVV10", "starting_structure": "a calculated one from the Alexandria database"}, "ground_state": {"method": "r²SCAN+rVV10", "program": "dft", "energy_above_hull_meV_per_atom": 27, "magnetic_order": "none"}, "notes_on_the_results": {"notes": ["Two bands meet at the valence top, to within 5 meV.", "The remaining notes are on the crystal's structure and ground state.", "The crystal lies 27 meV per atom above another structure of this formula, one from the Materials Project in space group Pnma."]}, "run_times": {"this_property": ["r²SCAN+rVV10 single point with band energies, 6 runs (14 atoms, 24 k-points): from 10 s (bands at 40 k-points) to 32 s (bands at 320 k-points) on 16 vCPUs, summing to 2.4 min.", "BoltzTraP2, band interpolation and Boltzmann transport (14 atoms, 6 bands, 601 irreducible k-points): 20 s on 4 vCPUs (AMD EPYC).", "Together these used 40 vCPU-minutes."]}}